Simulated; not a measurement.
{"formula": "Y6SnTe3Se2", "space_group": "C2/m", "property": "orbital make-up of the electronic states", "method": {"name": "r²SCAN+rVV10, with Löwdin's projections of the states", "program": "our DFT code", "known_error": "In our tests on 61 crystals, our DFT code and VASP agreed within 0.05 eV on a centre and 1 point on a share nine times in ten, but another choice of orbitals often changes a share by 10 to 60% of itself, and typically moves a centre by 0.1 eV, or by 0.3 for an early metal's d and 0.7 for a metal's p."}, "notes": ["Our DFT code projects the states on free atoms' orbitals, made orthogonal by Löwdin's method, and our own script averages over energy, so counts and shares are approximate.", "A shell's centre is the mean energy of the middle 80% of its filled states, over all its element's atoms, and its marks are the means around their 10% and 90% points. Its count includes its share of the bonds, so a formally empty shell has one too.", "Energies are from the Fermi level, and states are counted down to −17 eV. A shell may have gaps between its marks, so its centre is a mean and needn't be a level. Weight in a distant band can pull a mark far out, and the centre too.", "Densities of states are of both spins, and are converged to about 5%, except beside narrow peaks and in dips. Those at the Fermi level are averaged over about 0.1 eV, so beside a steep edge they take in its tail.", "The rest of the states lies in shells that aren't named, such as most elements' outer s, or in no orbital, as between the atoms. Most metals' empty p shells aren't projected on, so their neighbours' counts and shares take in part of that weight.", "The d shell of Y is wide enough to take in part of the neighbours' states, so its weight in the filled states and at the Fermi level can be too high.", "These states are calculated without spin–orbit coupling, which would split Se 4p, Sn 5p and Te 5p."], "values": {"filled_shells": {"Y 4d": {"electrons_per_atom": 2.1, "centre_eV": -3.32, "lower_mark_eV": null, "upper_mark_eV": -0.3}, "Sn 5s": {"electrons_per_atom": 1.3, "centre_eV": -7.93, "lower_mark_eV": -8.1, "upper_mark_eV": -6.2}, "Sn 5p": {"electrons_per_atom": 3.2, "centre_eV": -2.17, "lower_mark_eV": -4.1, "upper_mark_eV": -1.6}, "Te 5s": {"electrons_per_atom": 1.6, "centre_eV": -12.69, "lower_mark_eV": -13.0, "upper_mark_eV": -12.3}, "Te 5p": {"electrons_per_atom": 4.6, "centre_eV": -4.32, "lower_mark_eV": -5.6, "upper_mark_eV": -3.1}, "Se 4p": {"electrons_per_atom": 4.6, "centre_eV": -5.21, "lower_mark_eV": -6.0, "upper_mark_eV": -4.1}}, "states_at_the_fermi_level_per_eV_per_atom": 0.41, "mean_states_per_eV_per_atom_in_ranges_from_the_fermi_level": {"−1.5 to 0 eV": 0.23, "−0.3 to 0 eV": 0.41, "0 to 0.3 eV": 0.43, "0 to 1.5 eV": 0.68}, "shares_at_the_fermi_level_percent": {"Y 4d": 84, "Te 5p": 5, "Sn 5p": 3, "Se 4p": 2, "the rest": 6}, "states_at_the_fermi_level_per_eV_per_atom_of_its_element": {"Y 4d": 0.68, "Sn 5s": 0.007, "Sn 5p": 0.13, "Te 5s": 0.004, "Te 5p": 0.082, "Se 4p": 0.044}}, "structure": {"cell": {"a": 7.337, "b": 12.687, "c": 7.479, "beta": 109.03}, "sites": [["Y", "4i", 0.2659, 0, 0.7763], ["Y", "8j", 0.2455, 0.1699, 0.226], ["Sn", "2a", 0, 0, 0], ["Te", "2d", 0, 0.5, 0.5], ["Te", "4h", 0, 0.1644, 0.5], ["Se", "4g", 0, 0.3329, 0]], "relaxed_in": "r²SCAN+rVV10", "starting_structure": "a calculated one from the Alexandria database"}, "ground_state": {"method": "r²SCAN+rVV10", "program": "our DFT code", "energy_above_hull_meV_per_atom": 24, "magnetic_order": "none"}, "notes_on_the_results": {"notes": ["Part of Y 4d lies far down, among the s bands, which pull its lower mark down to −8.9 eV, so that isn't given as a value.", "Within 1.5 eV of the Fermi level the density of states, per eV and atom and averaged over about 0.1 eV, is highest (1.12) at the upper end of that range. Within 1.5 eV of the Fermi level it is lowest (0.087) at −1.45 eV."]}, "run_times": {"this_property": ["Our DFT code, r²SCAN+rVV10 single point with density of states (12 atoms, 180 k-points, 1,210-point k-mesh for the density of states): 72 s on 16 vCPUs (AMD EPYC)."]}}